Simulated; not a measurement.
{"formula": "Ba6Gd2W3O18", "space_group": "R-3m", "property": "Mössbauer parameters", "of": {"nucleus": "155Gd"}, "method": {"name": "r²SCAN", "program": "dft", "known_error": "In our tests its isomer shifts missed 17 measured ones by 0.02 mm/s on average, of a range of 0.7."}, "notes": ["The parameters are for atoms at rest. Velocities are for the γ ray of 86.5 keV. The coupling is eQVzz, for the ground level's tabulated quadrupole moment Q of +1270 mb (Stone, IAEA, INDC(NDS)-0833, 2021).", "The isomer shift is against a source in SmPd₃, from the density at the nucleus by a straight line that is fitted to the measured shifts of 17 sites. Thirteen of those sites are in closely related silicides, and none is in an oxide. In our tests on three metals, Vzz was 0.4 to 1.6 times the measured one.", "Spin–orbit coupling is left out, which can move the gradients at and beside Gd and W. In our tests it moved some heavy elements' by next to nothing, and Bi's in Bi₂Se₃ by over half.", "The gradients are those of the magnetic state, whose order, uneven filling of the orbitals or slight distortion can give a site a gradient or an asymmetry that the structure's symmetry forbids.", "The remaining notes are on the crystal's structure and ground state.", "In a wide-gap oxide of Ti, V, Nb, Ta, Mo or W, the gap in r²SCAN is typically 0 to 15% below the measured edge of absorption, by our tests.", "r²SCAN can choose the wrong magnetic order, or give one to a crystal that really has none."], "caution": "The crystal's structure or ground state is in some doubt; see the notes after the results.", "values": {"sites": {"Gd": {"isomer_shift_mm_per_s": 0.44, "quadrupole_coupling_mm_per_s": 0.59, "Vzz_1e21_V_per_m2": 1.33, "asymmetry": 0, "Vzz_axis": "along c"}}}, "structure": {"cell": {"a": 5.922, "c": 43.114}, "sites": [["Ba", "6c", 0, 0, 0.0889], ["Ba", "6c", 0, 0, 0.1869], ["Ba", "6c", 0, 0, 0.364], ["Gd", "6c", 0, 0, 0.2749], ["W", "3a", 0, 0, 0], ["W", "6c", 0, 0, 0.4496], ["O", "18h", 0.1516, 0.8484, 0.4192], ["O", "18h", 0.1537, 0.8463, 0.9745], ["O", "18h", 0.1578, 0.8422, 0.5299]], "relaxed_in": "r²SCAN", "starting_structure": "a guess, made by putting other elements into another crystal's structure, and relaxing or resizing it with learned potentials"}, "ground_state": {"method": "r²SCAN", "program": "dft", "energy_above_hull_meV_per_atom": 0, "magnetic_order": "ferromagnetic", "kind_of_order_is_decided_in_this_method": false}, "notes_on_the_results": {"notes": ["No hyperfine field is given, since in our tests at Eu and Gd its contact part was 3 to 8 times the whole measured field.", "The remaining notes are on the crystal's structure and ground state.", "The magnetic order is undecided, since the lowest states are too close to rank with confidence.", "The gap depends on the order: in r²SCAN and on the same k-points, another state, with opposed spins and no net moment, has a gap that is 0.08 eV wider."]}, "run_times": {"this_property": ["r²SCAN single point with electric field gradients (29 atoms, 100 k-points, spin-polarised): 78 s on 16 vCPUs (Intel Xeon)."]}}